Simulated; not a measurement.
{"formula": "LaInTe2", "space_group": "Amm2", "property": "Raman spectrum", "method": {"name": "harmonic modes at Γ, from force constants by displacements in r²SCAN+rVV10, and Born charges and Raman tensors by perturbation theory in r²SCAN, with Placzek's formula for a powder's areas at 532 nm and 300 K, off resonance", "program": "The DFT code, with our own scripts for the modes, their symmetries and their areas", "known_error": "In our tests on 40 insulators, half of 110 measured Raman lines were met within 1.4%, and nine in ten within 7%."}, "notes": ["Strongest means of largest area. Widths aren't calculated, and a narrow line may stand taller.", "Only a few kinds of bond are examined in naming a mode's motion, so it may also stretch others.", "Polar modes are given at their transverse frequencies, with only the Raman area that is scattered within about 15 cm⁻¹ of those. Their longitudinal and oblique waves scatter at other frequencies, and are left out of the lines, the total and the shares.", "The values leave out spin–orbit coupling."], "caution": "Some of these results are doubtful; see the notes after them.", "structure": {"cell": {"a": 4.653, "b": 4.427, "c": 12.048}, "sites": [["La", "2a", 0, 0, 0], ["In", "2b", 0.5, 0, 0.1981], ["Te", "2a", 0, 0, 0.7104], ["Te", "2b", 0.5, 0, 0.4344]], "relaxed_in": "r²SCAN+rVV10", "starting_structure": "a calculated one from the Alexandria database"}, "values": {"lines_allowed_by_symmetry": 9, "strongest_line_cm-1": null, "strongest_line_percent_of_area": null, "strongest_line_efficiency_1e-9_per_cm_per_sr": null, "total_efficiency_1e-9_per_cm_per_sr": null, "lines": [{"frequency_cm-1": 13, "symmetry": "B2", "area_percent_of_strongest": null, "kinetic_energy_and_motion": "In 75%; stretches In–Te"}, {"frequency_cm-1": 67, "symmetry": "B1", "area_percent_of_strongest": null, "kinetic_energy_and_motion": "Te 65%, La 23%"}, {"frequency_cm-1": 92, "symmetry": "B1", "area_percent_of_strongest": null, "kinetic_energy_and_motion": "In 59%, Te 40%; stretches In–Te"}, {"frequency_cm-1": 94, "symmetry": "B2", "area_percent_of_strongest": null, "kinetic_energy_and_motion": "Te 94%; stretches In–Te"}, {"frequency_cm-1": 96, "symmetry": "A1", "area_percent_of_strongest": null, "kinetic_energy_and_motion": "Te 78%, In 21%"}, {"frequency_cm-1": 118, "symmetry": "A1", "area_percent_of_strongest": null, "kinetic_energy_and_motion": "La 66%, Te 33%"}, {"frequency_cm-1": 129, "symmetry": "B2", "area_percent_of_strongest": null, "kinetic_energy_and_motion": "La 55%, Te 45%"}, {"frequency_cm-1": 133, "symmetry": "B1", "area_percent_of_strongest": null, "kinetic_energy_and_motion": "La 49%, Te 45%"}, {"frequency_cm-1": 164, "symmetry": "A1", "area_percent_of_strongest": null, "kinetic_energy_and_motion": "In 56%, Te 38%; stretches In–Te"}], "optical_modes_by_where_symmetry_allows_them": {"Raman and infrared": "3A1 + 3B1 + 3B2"}, "mean_electronic_permittivity": 19.37}, "ground_state": {"method": "r²SCAN+rVV10", "program": "dft", "energy_above_hull_meV_per_atom": 0, "magnetic_order": "none"}, "notes_on_the_results": {"notes": ["In r²SCAN+rVV10 the least direct gap is only 0.51 eV, under our limit of 0.7 eV, below which a response of third order depends strongly on the gap, and may not be converged. So the lines' areas are unsettled, and nothing that rests on them counts as a value.", "Its lines under 50 cm⁻¹ aren't counted among the strongest, in the shares or in the efficiencies. They lie close to the laser's own line, and their areas go nearly as the inverse square of an unsure frequency. As calculated, and in percent of the strongest line above 50 cm⁻¹, the area is 24 at 13 cm⁻¹.", "By the unsettled areas, the line of largest area above 50 cm⁻¹, at 96 cm⁻¹ and of symmetry A1, has an efficiency of 90050 × 10⁻⁹ per cm and steradian, and 62% of the area of all the transverse lines above 50 cm⁻¹. Together, they have 145133 × 10⁻⁹ per cm and steradian.", "In the vibration at 96 cm⁻¹, with the largest move of an atom taken as 0.1 Å, the first-order changes of length include −0.07 to +0.09 Å for La–Te (3.31 to 3.49 Å long, and changing most at 3.49).", "For the three strongest lines above 50 cm⁻¹ by the unsettled areas, the sites with at least 15% of the kinetic energy are: Te1 (58%), In (21%) and Te2 (20%) in the A1 line at 96 cm⁻¹; La (66%) and Te2 (19%) in the A1 line at 118 cm⁻¹; Te1 (70%) and Te2 (23%) in the B2 line at 94 cm⁻¹. An element's sites are numbered in the structure's order.", "With a least direct gap of only 0.51 eV in r²SCAN+rVV10, the Raman strengths are rough, and in our test a gap of 1.2 eV gave ZnO the wrong strongest line. They grow fast as a gap narrows, so any error in the gap shows in them, and a laser of 2.33 eV that is near the real gap, or above it, gives other strengths, by resonance.", "The lowest frequency is too near zero to tell whether the crystal would distort, since for such a vibration a real one under 20 cm⁻¹ can't be told from an imaginary one.", "The polar mode at 13 cm⁻¹ is so soft that a small error in the forces would move it far.", "In its harmonic spectrum, by frozen waves, a mode at Γ or on the zone's boundary is too soft, beside the calculation's noise, to be sure of its frequency or that it's real.", "The remaining notes are on the crystal's structure and ground state.", "In r²SCAN+rVV10, a gap as narrow as this crystal's is often half the real one, or less."]}, "run_times": {"this_property": ["r²SCAN+rVV10 finite-difference Γ-point phonons with their ground state, 2 runs (4 atoms): 39 s (324 k-points) and 2.0 min (1,200 k-points) on 16 vCPUs (AMD EPYC).", "r²SCAN DFPT permittivity and Born charges with their ground state (4 atoms, 324 k-points, further k-points of its own for the field's response): 35 s on 16 vCPUs (AMD EPYC).", "r²SCAN DFPT Raman tensors and χ⁽²⁾ with their ground state (4 atoms, 5×5×5 k-mesh, 4,352-point k-mesh for the density and further k-points of its own for the field's response): 34 min on 16 vCPUs (AMD EPYC).", "Together these used 10 vCPU-hours."]}}